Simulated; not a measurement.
{"formula": "K2Tl2HgBr6", "space_group": "C2/m", "property": "spin–orbit splittings at the band edges", "method": {"name": "r²SCAN with spin–orbit coupling", "program": "dft", "known_error": "In our tests on 11 semiconductors with no atom heavier than tellurium, r²SCAN's split-off energies were typically 5% under the measured ones (in Carrier and Wei, arXiv:cond-mat/0403409), while its gaps are usually too narrow, and its spin splittings have had only one test against measurement (Sakano et al., arXiv:1205.3005)."}, "notes": ["The bands, and so the gap, were made self-consistent with spin–orbit coupling, with no atom moved.", "The crystal has an inversion, which with time reversal keeps every level twofold, so no band's spins are split.", "Coordinates of k are in the reciprocal axes of the conventional cell.", "The remaining notes are on the crystal's structure and ground state.", "Without spin–orbit coupling, the gap in r²SCAN+rVV10 of a halide of Tl or Pb is typically about 10% too narrow."], "values": {"r²SCAN_gap_without_the_coupling_eV": 2.25, "r²SCAN_gap_with_the_coupling_eV": 2.19, "valence_top_at": "near k = (0.58, 0, −0.02)", "conduction_bottom_at": "near k = (0.25, 1, 0.21)", "valence_spin_splitting_meV": 0, "valence_spin_splitting_coefficient_α_eV_Å": 0, "conduction_spin_splitting_meV": 0, "conduction_spin_splitting_coefficient_α_eV_Å": 0}, "structure": {"cell": {"a": 8.037, "b": 13.121, "c": 7.807, "beta": 109.48}, "sites": [["K", "4g", 0, 0.3393, 0], ["Tl", "4h", 0, 0.1825, 0.5], ["Hg", "2a", 0, 0, 0], ["Br", "4i", 0.2084, 0, 0.7616], ["Br", "8j", 0.2243, 0.149, 0.2231]], "relaxed_in": "r²SCAN+rVV10", "starting_structure": "a calculated one from the Alexandria database"}, "ground_state": {"method": "r²SCAN+rVV10", "program": "dft", "energy_above_hull_meV_per_atom": 59, "magnetic_order": "none"}, "notes_on_the_results": {"notes": ["Without the coupling, neither edge is a threefold level that lies clear of the other bands, so no split-off energy is given."]}, "run_times": {"this_property": ["r²SCAN single point, 2 runs (11 atoms): 10 s (3×3×3 k-mesh) and 17 s (96 k-points) on 4 vCPUs (Intel Xeon).", "r²SCAN single point with band energies, 2 runs (11 atoms, 3×3×3 k-mesh): 7 s (bands at 57 k-points) and 11 s (bands at 78 k-points) on 16 vCPUs.", "r²SCAN single point with band energies (11 atoms, 3×3×3 k-mesh, bands at 30 k-points): 17 s on 4 vCPUs (Intel Xeon).", "r²SCAN+SOC single point with band energies (11 atoms, 3×3×3 k-mesh, with a search for the band edges over many further k-points): 18 s on 16 vCPUs (Intel Xeon).", "Together these used 13 vCPU-minutes."]}}